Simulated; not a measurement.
{"formula": "Zn2SiO4", "space_group": "Pnma", "property": "point defect", "of": {"defect": "interstitial O"}, "method": {"name": "HSE06 supercell at one k-point, with the atoms held where r²SCAN left them after a search in PBEsol, and corrected for its size", "program": "VASP 6.6.1, with our DFT code for the band gap and the permittivities, and pydefect 0.10.1 for the correction", "known_error": "This sort of defect wasn't checked systematically, but donors' levels deeper than 0.1 eV were 0.3 eV from measured ones on average, and anion vacancies' 0.5 eV."}, "notes": ["Charges from +2 to −2 were calculated, in a supercell of 112 atoms whose images lie 12.1 Å apart. There, at one mean-value k-point, away from Γ, VASP relaxed 19 defect structures with PBEsol, and then, with r²SCAN, the best at each charge that the defect held. A relaxation stops, often at its first step in the second functional, once it is predicted to gain under 4 meV more in the first or 8 meV in the second, and that gain is counted. One that runs out of steps may have up to 50 meV left. The size correction (after Kumagai and Oba) uses a static permittivity of 6.2 to 6.8 by axis.", "Only its likeliest places were calculated, so a lower one may have been missed.", "The remaining notes are on the crystal's structure and ground state.", "The measured crystal that matches it was made under high pressure, and may be only metastable at normal pressure.", "A real form can lie above another if it is made at high pressure or temperature. DFT can also misrank two forms, as r²SCAN puts rutile above anatase, and hcp Co above bcc.", "The gap in r²SCAN is typically 20 to 30% too narrow, by our tests."], "caution": "Some of these results are doubtful; see the notes after them.", "structure": {"cell": {"a": 10.279, "b": 6.657, "c": 5.064}, "sites": [["Zn", "8d", 0.156, 0.0004, 0.1755], ["Si", "4c", 0.4079, 0.25, 0.1767], ["O", "4c", 0.0606, 0.25, 0.2383], ["O", "4c", 0.3878, 0.25, 0.8567], ["O", "8d", 0.1629, 0.5497, 0.795]], "relaxed_in": "r²SCAN", "starting_structure": "a measured one from the Crystallography Open Database"}, "values": {"stable_charges": null, "transition_levels": null}, "ground_state": {"method": "r²SCAN", "program": "our DFT code", "energy_above_hull_meV_per_atom": 14, "magnetic_order": "none"}, "notes_on_the_results": {"notes": ["VASP then ran HSE06 on five of the defect's structures and on the perfect cell, with the atoms held. Those are the states that were stable in r²SCAN or might become so, and the hybrid hasn't tested any other charge. The valence-band top is the perfect cell's highest level, moved by r²SCAN's step from its k-point to the true top, and the gap of 4.7 eV is HSE06's by our DFT code.", "Its levels in HSE06 aren't settled, since not every run finished soundly.", "Counting from the valence-band top, the study from r²SCAN's energies, in the same gap, has (+1/0) at 1.35 eV; (0/−1) at 2.67 eV; (−1/−2) at 3.91 eV.", "These further numbers aren't settled. By HSE06's own states, at +1, 0, −1 and −2, (+1/0) lies 1.36 eV above the valence-band top, (0/−1) lies 1.80 eV below the conduction-band bottom and (−1/−2) lies 0.84 eV below the conduction-band bottom.", "The remaining notes are on the crystal's structure and ground state.", "The crystal lies 14 meV per atom above another structure of this formula, a measured one (COD 9007627) in space group R-3."]}, "run_times": {"this_property": ["Our DFT code, r²SCAN single point (28 atoms, 36 k-points): 15 s on 4 vCPUs (AMD EPYC).", "Our DFT code, HSE06 single point (28 atoms, 18 k-points): 49 s on 16 vCPUs (AMD EPYC).", "Our DFT code, r²SCAN single point with band energies (28 atoms, 64 k-points, bands at 4 k-points): 20 s on 4 vCPUs (AMD EPYC).", "Our DFT code, r²SCAN DFPT Γ-point phonons, permittivity and Born charges with their ground state (28 atoms, 36 k-points, further k-points of its own for the field's response): 82 s on 16 vCPUs (AMD EPYC).", "pydefect, finite-size charge corrections, 19 runs: 2 to 3 s each on 4 vCPUs (AMD EPYC), summing to 50 s.", "Its runs, timed or not, include those on the perfect crystal, and the semilocal search for the defect's structures."]}}